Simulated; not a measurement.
{"formula": "MnP4O11", "space_group": "P2_1/c", "property": "infrared spectrum", "method": {"name": "r²SCAN+U (U = 1.7 eV on Mn), from the harmonic vibrations at Γ and the Born charges, with those charges from Berry phases, and with the electronic permittivity in HSE06", "program": "dft", "known_error": "In our tests of r²SCAN on 200 measured infrared and Raman lines of 41 crystals, half of the frequencies were within 1.6% and nine in ten within 7%, soft ones worst, but no intensity was compared with a measurement; none of those tests was on a magnet."}, "notes": ["In our tests HSE06's electronic permittivity was 5% below the measured one in MnO, and 7 to 25% below PBEsol+U's in four oxides.", "By symmetry, the optical modes are 48Ag + 48Bg, seen in Raman spectra alone; and 47Au + 46Bu, seen in infrared spectra alone.", "Only a few kinds of bond are examined in naming a mode's motion, so it may also stretch others.", "The lines are at their harmonic, transverse frequencies. Stability away from Γ wasn't calculated. Intensities are areas, averaged over directions and for a mole of the formula as it's written. A relative one has the largest as 100, and is null where symmetry forbids the line. Brackets give the direction of the field that is absorbed. Only the main shares of the kinetic energy are given.", "The remaining notes are on the crystal's structure and ground state.", "In our tests on oxides of divalent Mn or Ni, the gap in r²SCAN with a U was mostly too narrow, by up to 1.8 eV.", "r²SCAN+U can choose the wrong magnetic order, or give one to a crystal that really has none."], "caution": "The crystal's structure or ground state is in some doubt; see the notes after the results.", "values": {"infrared_active_lines": 93, "strongest_line_cm-1": 922, "its_intensity_km_per_mol": 2036, "total_intensity_km_per_mol": 11717, "highest_polar_longitudinal_frequency_cm-1": 1406, "lines": [{"frequency_cm-1": 29, "symmetry": "Au (∥ b)", "relative_intensity": 0, "raman_active": false, "kinetic_energy": "O 63%, P 25%"}, {"frequency_cm-1": 38, "symmetry": "Ag", "relative_intensity": null, "raman_active": true, "kinetic_energy": "O 55%, P 31%"}, {"frequency_cm-1": 47, "symmetry": "Bg", "relative_intensity": null, "raman_active": true, "kinetic_energy": "O 84%"}, {"frequency_cm-1": 51, "symmetry": "Bg", "relative_intensity": null, "raman_active": true, "kinetic_energy": "O 59%, P 26%"}, {"frequency_cm-1": 51, "symmetry": "Ag", "relative_intensity": null, "raman_active": true, "kinetic_energy": "O 55%, P 32%"}, {"frequency_cm-1": 53, "symmetry": "Au (∥ b)", "relative_intensity": 0, "raman_active": false, "kinetic_energy": "O 68%, P 23%"}, {"frequency_cm-1": 55, "symmetry": "Bu (⊥ b)", "relative_intensity": 0, "raman_active": false, "kinetic_energy": "O 82%, P 17%"}, {"frequency_cm-1": 61, "symmetry": "Au (∥ b)", "relative_intensity": 0, "raman_active": false, "kinetic_energy": "O 62%, P 27%"}, {"frequency_cm-1": 63, "symmetry": "Ag", "relative_intensity": null, "raman_active": true, "kinetic_energy": "O 81%, P 17%"}, {"frequency_cm-1": 77, "symmetry": "Ag", "relative_intensity": null, "raman_active": true, "kinetic_energy": "O 64%, P 18%, Mn 18%"}, {"frequency_cm-1": 78, "symmetry": "Bg", "relative_intensity": null, "raman_active": true, "kinetic_energy": "O 66%, P 21%"}, {"frequency_cm-1": 88, "symmetry": "Bg", "relative_intensity": null, "raman_active": true, "kinetic_energy": "O 75%, P 22%"}, {"frequency_cm-1": 89, "symmetry": "Au (∥ b)", "relative_intensity": 0, "raman_active": false, "kinetic_energy": "O 75%, P 24%"}, {"frequency_cm-1": 89, "symmetry": "Bu (⊥ b)", "relative_intensity": 0, "raman_active": false, "kinetic_energy": "O 73%, P 26%"}, {"frequency_cm-1": 94, "symmetry": "Bg", "relative_intensity": null, "raman_active": true, "kinetic_energy": "O 71%, P 16%"}, {"frequency_cm-1": 98, "symmetry": "Ag", "relative_intensity": null, "raman_active": true, "kinetic_energy": "O 78%, P 16%"}, {"frequency_cm-1": 99, "symmetry": "Ag", "relative_intensity": null, "raman_active": true, "kinetic_energy": "O 69%, P 26%"}, {"frequency_cm-1": 101, "symmetry": "Bu (⊥ b)", "relative_intensity": 0, "raman_active": false, "kinetic_energy": "O 60%, P 30%"}, {"frequency_cm-1": 105, "symmetry": "Au (∥ b)", "relative_intensity": 0, "raman_active": false, "kinetic_energy": "O 88%"}, {"frequency_cm-1": 108, "symmetry": "Bg", "relative_intensity": null, "raman_active": true, "kinetic_energy": "O 68%, P 25%"}, {"frequency_cm-1": 111, "symmetry": "Bu (⊥ b)", "relative_intensity": 0, "raman_active": false, "kinetic_energy": "O 81%, P 17%"}, {"frequency_cm-1": 113, "symmetry": "Bu (⊥ b)", "relative_intensity": 0, "raman_active": false, "kinetic_energy": "O 72%, P 24%"}, {"frequency_cm-1": 117, "symmetry": "Au (∥ b)", "relative_intensity": 0, "raman_active": false, "kinetic_energy": "O 85%"}, {"frequency_cm-1": 117, "symmetry": "Ag", "relative_intensity": null, "raman_active": true, "kinetic_energy": "O 84%"}, {"frequency_cm-1": 117, "symmetry": "Bg", "relative_intensity": null, "raman_active": true, "kinetic_energy": "O 81%"}, {"frequency_cm-1": 131, "symmetry": "Bg", "relative_intensity": null, "raman_active": true, "kinetic_energy": "O 78%, P 19%"}, {"frequency_cm-1": 132, "symmetry": "Ag", "relative_intensity": null, "raman_active": true, "kinetic_energy": "O 77%, P 18%"}, {"frequency_cm-1": 133, "symmetry": "Bu (⊥ b)", "relative_intensity": 0, "raman_active": false, "kinetic_energy": "O 62%, P 24%"}, {"frequency_cm-1": 137, "symmetry": "Au (∥ b)", "relative_intensity": 0, "raman_active": false, "kinetic_energy": "O 76%, P 21%"}, {"frequency_cm-1": 138, "symmetry": "Bg", "relative_intensity": null, "raman_active": true, "kinetic_energy": "O 76%, P 17%"}, {"frequency_cm-1": 142, "symmetry": "Ag", "relative_intensity": null, "raman_active": true, "kinetic_energy": "O 73%"}, {"frequency_cm-1": 143, "symmetry": "Au (∥ b)", "relative_intensity": 0, "raman_active": false, "kinetic_energy": "O 81%"}, {"frequency_cm-1": 144, "symmetry": "Bu (⊥ b)", "relative_intensity": 0, "raman_active": false, "kinetic_energy": "O 84%"}, {"frequency_cm-1": 149, "symmetry": "Bg", "relative_intensity": null, "raman_active": true, "kinetic_energy": "O 71%, Mn 17%"}, {"frequency_cm-1": 160, "symmetry": "Bu (⊥ b)", "relative_intensity": 0, "raman_active": false, "kinetic_energy": "O 64%, Mn 20%, P 16%"}, {"frequency_cm-1": 161, "symmetry": "Au (∥ b)", "relative_intensity": 0, "raman_active": false, "kinetic_energy": "O 74%"}, {"frequency_cm-1": 167, "symmetry": "Ag", "relative_intensity": null, "raman_active": true, "kinetic_energy": "O 69%, Mn 21%"}, {"frequency_cm-1": 170, "symmetry": "Bg", "relative_intensity": null, "raman_active": true, "kinetic_energy": "Mn 50%, O 45%"}, {"frequency_cm-1": 176, "symmetry": "Ag", "relative_intensity": null, "raman_active": true, "kinetic_energy": "Mn 54%, O 38%"}, {"frequency_cm-1": 177, "symmetry": "Au (∥ b)", "relative_intensity": 0, "raman_active": false, "kinetic_energy": "Mn 65%, O 26%"}, {"frequency_cm-1": 178, "symmetry": "Bu (⊥ b)", "relative_intensity": 5, "raman_active": false, "kinetic_energy": "Mn 71%, O 20%"}, {"frequency_cm-1": 183, "symmetry": "Au (∥ b)", "relative_intensity": 3, "raman_active": false, "kinetic_energy": "Mn 56%, O 33%"}, {"frequency_cm-1": 191, "symmetry": "Bg", "relative_intensity": null, "raman_active": true, "kinetic_energy": "O 63%, P 20%, Mn 17%"}, {"frequency_cm-1": 199, "symmetry": "Ag", "relative_intensity": null, "raman_active": true, "kinetic_energy": "Mn 55%, O 37%"}, {"frequency_cm-1": 201, "symmetry": "Bg", "relative_intensity": null, "raman_active": true, "kinetic_energy": "O 42%, Mn 40%, P 18%"}, {"frequency_cm-1": 206, "symmetry": "Bu (⊥ b)", "relative_intensity": 10, "raman_active": false, "kinetic_energy": "Mn 67%, O 28%"}, {"frequency_cm-1": 209, "symmetry": "Bg", "relative_intensity": null, "raman_active": true, "kinetic_energy": "Mn 52%, O 40%"}, {"frequency_cm-1": 212, "symmetry": "Au (∥ b)", "relative_intensity": 0, "raman_active": false, "kinetic_energy": "Mn 55%, O 39%"}, {"frequency_cm-1": 216, "symmetry": "Bu (⊥ b)", "relative_intensity": 0, "raman_active": false, "kinetic_energy": "O 76%, P 17%"}, {"frequency_cm-1": 225, "symmetry": "Ag", "relative_intensity": null, "raman_active": true, "kinetic_energy": "O 57%, Mn 36%"}, {"frequency_cm-1": 233, "symmetry": "Bu (⊥ b)", "relative_intensity": 0, "raman_active": false, "kinetic_energy": "O 79%"}, {"frequency_cm-1": 234, "symmetry": "Ag", "relative_intensity": null, "raman_active": true, "kinetic_energy": "O 62%, P 22%, Mn 15%"}, {"frequency_cm-1": 241, "symmetry": "Au (∥ b)", "relative_intensity": 0, "raman_active": false, "kinetic_energy": "O 72%, P 22%"}, {"frequency_cm-1": 247, "symmetry": "Au (∥ b)", "relative_intensity": 0, "raman_active": false, "kinetic_energy": "O 71%, Mn 19%"}, {"frequency_cm-1": 257, "symmetry": "Bu (⊥ b)", "relative_intensity": 0, "raman_active": false, "kinetic_energy": "O 85%"}, {"frequency_cm-1": 258, "symmetry": "Ag", "relative_intensity": null, "raman_active": true, "kinetic_energy": "O 75%, P 16%"}, {"frequency_cm-1": 265, "symmetry": "Ag", "relative_intensity": null, "raman_active": true, "kinetic_energy": "O 78%"}, {"frequency_cm-1": 267, "symmetry": "Bu (⊥ b)", "relative_intensity": 0, "raman_active": false, "kinetic_energy": "O 94%"}, {"frequency_cm-1": 271, "symmetry": "Bg", "relative_intensity": null, "raman_active": true, "kinetic_energy": "O 64%, Mn 23%"}, {"frequency_cm-1": 279, "symmetry": "Au (∥ b)", "relative_intensity": 0, "raman_active": false, "kinetic_energy": "O 89%"}, {"frequency_cm-1": 280, "symmetry": "Bg", "relative_intensity": null, "raman_active": true, "kinetic_energy": "O 81%, P 17%"}, {"frequency_cm-1": 280, "symmetry": "Ag", "relative_intensity": null, "raman_active": true, "kinetic_energy": "O 85%"}, {"frequency_cm-1": 287, "symmetry": "Bu (⊥ b)", "relative_intensity": 1, "raman_active": false, "kinetic_energy": "O 84%"}, {"frequency_cm-1": 287, "symmetry": "Au (∥ b)", "relative_intensity": 1, "raman_active": false, "kinetic_energy": "O 88%"}, {"frequency_cm-1": 301, "symmetry": "Bg", "relative_intensity": null, "raman_active": true, "kinetic_energy": "O 81%, P 17%"}, {"frequency_cm-1": 304, "symmetry": "Bu (⊥ b)", "relative_intensity": 7, "raman_active": false, "kinetic_energy": "O 76%"}, {"frequency_cm-1": 309, "symmetry": "Au (∥ b)", "relative_intensity": 2, "raman_active": false, "kinetic_energy": "O 90%"}, {"frequency_cm-1": 310, "symmetry": "Ag", "relative_intensity": null, "raman_active": true, "kinetic_energy": "O 86%"}, {"frequency_cm-1": 311, "symmetry": "Bu (⊥ b)", "relative_intensity": 0, "raman_active": false, "kinetic_energy": "O 90%"}, {"frequency_cm-1": 315, "symmetry": "Au (∥ b)", "relative_intensity": 1, "raman_active": false, "kinetic_energy": "O 80%"}, {"frequency_cm-1": 317, "symmetry": "Bg", "relative_intensity": null, "raman_active": true, "kinetic_energy": "O 79%, P 18%"}, {"frequency_cm-1": 318, "symmetry": "Ag", "relative_intensity": null, "raman_active": true, "kinetic_energy": "O 86%"}, {"frequency_cm-1": 329, "symmetry": "Bu (⊥ b)", "relative_intensity": 0, "raman_active": false, "kinetic_energy": "O 92%"}, {"frequency_cm-1": 333, "symmetry": "Bg", "relative_intensity": null, "raman_active": true, "kinetic_energy": "O 80%, P 18%"}, {"frequency_cm-1": 346, "symmetry": "Au (∥ b)", "relative_intensity": 0, "raman_active": false, "kinetic_energy": "O 86%"}, {"frequency_cm-1": 349, "symmetry": "Bg", "relative_intensity": null, "raman_active": true, "kinetic_energy": "O 81%, P 16%"}, {"frequency_cm-1": 351, "symmetry": "Ag", "relative_intensity": null, "raman_active": true, "kinetic_energy": "O 80%, P 18%"}, {"frequency_cm-1": 367, "symmetry": "Au (∥ b)", "relative_intensity": 0, "raman_active": false, "kinetic_energy": "O 86%"}, {"frequency_cm-1": 370, "symmetry": "Ag", "relative_intensity": null, "raman_active": true, "kinetic_energy": "O 79%, P 18%"}, {"frequency_cm-1": 375, "symmetry": "Bg", "relative_intensity": null, "raman_active": true, "kinetic_energy": "O 84%"}, {"frequency_cm-1": 380, "symmetry": "Bg", "relative_intensity": null, "raman_active": true, "kinetic_energy": "O 74%, P 22%"}, {"frequency_cm-1": 382, "symmetry": "Bu (⊥ b)", "relative_intensity": 0, "raman_active": false, "kinetic_energy": "O 91%"}, {"frequency_cm-1": 382, "symmetry": "Au (∥ b)", "relative_intensity": 10, "raman_active": false, "kinetic_energy": "O 82%"}, {"frequency_cm-1": 388, "symmetry": "Bu (⊥ b)", "relative_intensity": 0, "raman_active": false, "kinetic_energy": "O 85%"}, {"frequency_cm-1": 393, "symmetry": "Ag", "relative_intensity": null, "raman_active": true, "kinetic_energy": "O 83%"}, {"frequency_cm-1": 397, "symmetry": "Au (∥ b)", "relative_intensity": 0, "raman_active": false, "kinetic_energy": "O 89%"}, {"frequency_cm-1": 399, "symmetry": "Bu (⊥ b)", "relative_intensity": 0, "raman_active": false, "kinetic_energy": "O 88%"}, {"frequency_cm-1": 399, "symmetry": "Bg", "relative_intensity": null, "raman_active": true, "kinetic_energy": "O 85%"}, {"frequency_cm-1": 401, "symmetry": "Ag", "relative_intensity": null, "raman_active": true, "kinetic_energy": "O 77%, P 21%"}, {"frequency_cm-1": 403, "symmetry": "Bg", "relative_intensity": null, "raman_active": true, "kinetic_energy": "O 82%, P 16%"}, {"frequency_cm-1": 406, "symmetry": "Ag", "relative_intensity": null, "raman_active": true, "kinetic_energy": "O 89%"}, {"frequency_cm-1": 415, "symmetry": "Au (∥ b)", "relative_intensity": 19, "raman_active": false, "kinetic_energy": "O 80%, P 20%"}, {"frequency_cm-1": 421, "symmetry": "Bg", "relative_intensity": null, "raman_active": true, "kinetic_energy": "O 70%, P 29%"}, {"frequency_cm-1": 429, "symmetry": "Ag", "relative_intensity": null, "raman_active": true, "kinetic_energy": "O 64%, P 35%"}, {"frequency_cm-1": 434, "symmetry": "Bu (⊥ b)", "relative_intensity": 4, "raman_active": false, "kinetic_energy": "O 62%, P 38%"}, {"frequency_cm-1": 434, "symmetry": "Bg", "relative_intensity": null, "raman_active": true, "kinetic_energy": "O 72%, P 28%"}, {"frequency_cm-1": 436, "symmetry": "Au (∥ b)", "relative_intensity": 0, "raman_active": false, "kinetic_energy": "O 64%, P 35%"}, {"frequency_cm-1": 441, "symmetry": "Ag", "relative_intensity": null, "raman_active": true, "kinetic_energy": "O 53%, P 46%"}, {"frequency_cm-1": 450, "symmetry": "Ag", "relative_intensity": null, "raman_active": true, "kinetic_energy": "O 68%, P 31%"}, {"frequency_cm-1": 452, "symmetry": "Bu (⊥ b)", "relative_intensity": 22, "raman_active": false, "kinetic_energy": "O 57%, P 41%"}, {"frequency_cm-1": 459, "symmetry": "Bg", "relative_intensity": null, "raman_active": true, "kinetic_energy": "O 72%, P 25%"}, {"frequency_cm-1": 463, "symmetry": "Bu (⊥ b)", "relative_intensity": 0, "raman_active": false, "kinetic_energy": "O 75%, P 24%"}, {"frequency_cm-1": 468, "symmetry": "Ag", "relative_intensity": null, "raman_active": true, "kinetic_energy": "O 78%, P 22%"}, {"frequency_cm-1": 470, "symmetry": "Au (∥ b)", "relative_intensity": 0, "raman_active": false, "kinetic_energy": "O 64%, P 34%"}, {"frequency_cm-1": 473, "symmetry": "Au (∥ b)", "relative_intensity": 14, "raman_active": false, "kinetic_energy": "O 74%, P 25%"}, {"frequency_cm-1": 474, "symmetry": "Bu (⊥ b)", "relative_intensity": 1, "raman_active": false, "kinetic_energy": "O 74%, P 25%"}, {"frequency_cm-1": 479, "symmetry": "Bg", "relative_intensity": null, "raman_active": true, "kinetic_energy": "O 73%, P 26%"}, {"frequency_cm-1": 495, "symmetry": "Ag", "relative_intensity": null, "raman_active": true, "kinetic_energy": "O 75%, P 24%"}, {"frequency_cm-1": 496, "symmetry": "Bu (⊥ b)", "relative_intensity": 11, "raman_active": false, "kinetic_energy": "O 76%, P 23%"}, {"frequency_cm-1": 500, "symmetry": "Au (∥ b)", "relative_intensity": 12, "raman_active": false, "kinetic_energy": "O 66%, P 33%"}, {"frequency_cm-1": 501, "symmetry": "Bu (⊥ b)", "relative_intensity": 0, "raman_active": false, "kinetic_energy": "O 57%, P 43%"}, {"frequency_cm-1": 513, "symmetry": "Au (∥ b)", "relative_intensity": 2, "raman_active": false, "kinetic_energy": "O 76%, P 24%"}, {"frequency_cm-1": 519, "symmetry": "Ag", "relative_intensity": null, "raman_active": true, "kinetic_energy": "O 73%, P 26%"}, {"frequency_cm-1": 520, "symmetry": "Bu (⊥ b)", "relative_intensity": 0, "raman_active": false, "kinetic_energy": "O 80%, P 20%"}, {"frequency_cm-1": 523, "symmetry": "Au (∥ b)", "relative_intensity": 1, "raman_active": false, "kinetic_energy": "O 75%, P 25%"}, {"frequency_cm-1": 532, "symmetry": "Bu (⊥ b)", "relative_intensity": 1, "raman_active": false, "kinetic_energy": "O 75%, P 25%"}, {"frequency_cm-1": 536, "symmetry": "Bg", "relative_intensity": null, "raman_active": true, "kinetic_energy": "O 72%, P 28%"}, {"frequency_cm-1": 542, "symmetry": "Au (∥ b)", "relative_intensity": 1, "raman_active": false, "kinetic_energy": "O 63%, P 36%"}, {"frequency_cm-1": 543, "symmetry": "Bg", "relative_intensity": null, "raman_active": true, "kinetic_energy": "O 68%, P 31%"}, {"frequency_cm-1": 564, "symmetry": "Bg", "relative_intensity": null, "raman_active": true, "kinetic_energy": "O 79%, P 20%"}, {"frequency_cm-1": 566, "symmetry": "Au (∥ b)", "relative_intensity": 0, "raman_active": false, "kinetic_energy": "O 79%, P 20%"}, {"frequency_cm-1": 575, "symmetry": "Ag", "relative_intensity": null, "raman_active": true, "kinetic_energy": "O 71%, P 27%"}, {"frequency_cm-1": 580, "symmetry": "Bu (⊥ b)", "relative_intensity": 0, "raman_active": false, "kinetic_energy": "O 68%, P 30%"}, {"frequency_cm-1": 584, "symmetry": "Ag", "relative_intensity": null, "raman_active": true, "kinetic_energy": "O 69%, P 31%"}, {"frequency_cm-1": 586, "symmetry": "Bg", "relative_intensity": null, "raman_active": true, "kinetic_energy": "O 70%, P 29%"}, {"frequency_cm-1": 620, "symmetry": "Bu (⊥ b)", "relative_intensity": 2, "raman_active": false, "kinetic_energy": "O 56%, P 44%"}, {"frequency_cm-1": 621, "symmetry": "Ag", "relative_intensity": null, "raman_active": true, "kinetic_energy": "O 60%, P 39%"}, {"frequency_cm-1": 642, "symmetry": "Au (∥ b)", "relative_intensity": 2, "raman_active": false, "kinetic_energy": "P 53%, O 47%"}, {"frequency_cm-1": 642, "symmetry": "Bg", "relative_intensity": null, "raman_active": true, "kinetic_energy": "O 62%, P 38%"}, {"frequency_cm-1": 661, "symmetry": "Ag", "relative_intensity": null, "raman_active": true, "kinetic_energy": "O 62%, P 37%"}, {"frequency_cm-1": 674, "symmetry": "Bu (⊥ b)", "relative_intensity": 7, "raman_active": false, "kinetic_energy": "P 57%, O 43%"}, {"frequency_cm-1": 676, "symmetry": "Bg", "relative_intensity": null, "raman_active": true, "kinetic_energy": "P 53%, O 47%"}, {"frequency_cm-1": 681, "symmetry": "Au (∥ b)", "relative_intensity": 6, "raman_active": false, "kinetic_energy": "P 63%, O 37%"}, {"frequency_cm-1": 728, "symmetry": "Bg", "relative_intensity": null, "raman_active": true, "kinetic_energy": "P 64%, O 36%"}, {"frequency_cm-1": 732, "symmetry": "Au (∥ b)", "relative_intensity": 0, "raman_active": false, "kinetic_energy": "P 62%, O 38%"}, {"frequency_cm-1": 736, "symmetry": "Ag", "relative_intensity": null, "raman_active": true, "kinetic_energy": "P 72%, O 28%", "motion": "stretches P–O"}, {"frequency_cm-1": 742, "symmetry": "Bu (⊥ b)", "relative_intensity": 4, "raman_active": false, "kinetic_energy": "P 70%, O 30%", "motion": "stretches P–O"}, {"frequency_cm-1": 750, "symmetry": "Au (∥ b)", "relative_intensity": 6, "raman_active": false, "kinetic_energy": "O 53%, P 47%", "motion": "stretches P–O"}, {"frequency_cm-1": 764, "symmetry": "Bg", "relative_intensity": null, "raman_active": true, "kinetic_energy": "P 61%, O 39%"}, {"frequency_cm-1": 764, "symmetry": "Bu (⊥ b)", "relative_intensity": 8, "raman_active": false, "kinetic_energy": "O 52%, P 48%", "motion": "stretches P–O"}, {"frequency_cm-1": 772, "symmetry": "Ag", "relative_intensity": null, "raman_active": true, "kinetic_energy": "P 58%, O 42%", "motion": "stretches P–O"}, {"frequency_cm-1": 773, "symmetry": "Au (∥ b)", "relative_intensity": 0, "raman_active": false, "kinetic_energy": "P 64%, O 36%"}, {"frequency_cm-1": 774, "symmetry": "Bu (⊥ b)", "relative_intensity": 2, "raman_active": false, "kinetic_energy": "P 59%, O 41%", "motion": "stretches P–O"}, {"frequency_cm-1": 779, "symmetry": "Bg", "relative_intensity": null, "raman_active": true, "kinetic_energy": "P 54%, O 46%", "motion": "stretches P–O"}, {"frequency_cm-1": 779, "symmetry": "Ag", "relative_intensity": null, "raman_active": true, "kinetic_energy": "P 53%, O 47%", "motion": "stretches P–O"}, {"frequency_cm-1": 922, "symmetry": "Au (∥ b)", "relative_intensity": 100, "raman_active": false, "kinetic_energy": "O 85%, P 15%", "motion": "stretches P–O"}, {"frequency_cm-1": 937, "symmetry": "Ag", "relative_intensity": null, "raman_active": true, "kinetic_energy": "O 71%, P 29%", "motion": "stretches P–O"}, {"frequency_cm-1": 937, "symmetry": "Bg", "relative_intensity": null, "raman_active": true, "kinetic_energy": "O 71%, P 29%", "motion": "stretches P–O"}, {"frequency_cm-1": 953, "symmetry": "Bu (⊥ b)", "relative_intensity": 26, "raman_active": false, "kinetic_energy": "O 74%, P 26%", "motion": "stretches P–O"}, {"frequency_cm-1": 953, "symmetry": "Ag", "relative_intensity": null, "raman_active": true, "kinetic_energy": "O 74%, P 26%", "motion": "stretches P–O"}, {"frequency_cm-1": 1007, "symmetry": "Bu (⊥ b)", "relative_intensity": 46, "raman_active": false, "kinetic_energy": "O 81%, P 19%", "motion": "stretches P–O"}, {"frequency_cm-1": 1011, "symmetry": "Bg", "relative_intensity": null, "raman_active": true, "kinetic_energy": "O 82%, P 18%", "motion": "stretches P–O"}, {"frequency_cm-1": 1019, "symmetry": "Ag", "relative_intensity": null, "raman_active": true, "kinetic_energy": "O 81%, P 19%", "motion": "stretches P–O"}, {"frequency_cm-1": 1043, "symmetry": "Au (∥ b)", "relative_intensity": 10, "raman_active": false, "kinetic_energy": "O 76%, P 24%", "motion": "stretches P–O"}, {"frequency_cm-1": 1048, "symmetry": "Au (∥ b)", "relative_intensity": 0, "raman_active": false, "kinetic_energy": "O 80%, P 20%", "motion": "stretches P–O"}, {"frequency_cm-1": 1058, "symmetry": "Bu (⊥ b)", "relative_intensity": 29, "raman_active": false, "kinetic_energy": "O 77%, P 23%", "motion": "stretches P–O"}, {"frequency_cm-1": 1059, "symmetry": "Bg", "relative_intensity": null, "raman_active": true, "kinetic_energy": "O 82%, P 18%", "motion": "stretches P–O"}, {"frequency_cm-1": 1066, "symmetry": "Bu (⊥ b)", "relative_intensity": 3, "raman_active": false, "kinetic_energy": "O 81%, P 19%", "motion": "stretches P–O"}, {"frequency_cm-1": 1072, "symmetry": "Ag", "relative_intensity": null, "raman_active": true, "kinetic_energy": "O 84%, P 16%", "motion": "stretches P–O"}, {"frequency_cm-1": 1086, "symmetry": "Au (∥ b)", "relative_intensity": 15, "raman_active": false, "kinetic_energy": "O 77%, P 23%", "motion": "stretches P–O"}, {"frequency_cm-1": 1114, "symmetry": "Ag", "relative_intensity": null, "raman_active": true, "kinetic_energy": "O 96%", "motion": "stretches P–O"}, {"frequency_cm-1": 1115, "symmetry": "Bg", "relative_intensity": null, "raman_active": true, "kinetic_energy": "O 76%, P 24%", "motion": "stretches P–O"}, {"frequency_cm-1": 1121, "symmetry": "Bg", "relative_intensity": null, "raman_active": true, "kinetic_energy": "O 91%", "motion": "stretches P–O"}, {"frequency_cm-1": 1122, "symmetry": "Bu (⊥ b)", "relative_intensity": 2, "raman_active": false, "kinetic_energy": "O 94%", "motion": "stretches P–O"}, {"frequency_cm-1": 1131, "symmetry": "Au (∥ b)", "relative_intensity": 0, "raman_active": false, "kinetic_energy": "O 89%", "motion": "stretches P–O"}, {"frequency_cm-1": 1159, "symmetry": "Ag", "relative_intensity": null, "raman_active": true, "kinetic_energy": "O 79%, P 21%", "motion": "stretches P–O"}, {"frequency_cm-1": 1169, "symmetry": "Au (∥ b)", "relative_intensity": 9, "raman_active": false, "kinetic_energy": "O 80%, P 20%", "motion": "stretches P–O"}, {"frequency_cm-1": 1170, "symmetry": "Bg", "relative_intensity": null, "raman_active": true, "kinetic_energy": "O 78%, P 22%", "motion": "stretches P–O"}, {"frequency_cm-1": 1173, "symmetry": "Bu (⊥ b)", "relative_intensity": 8, "raman_active": false, "kinetic_energy": "O 77%, P 23%", "motion": "stretches P–O"}, {"frequency_cm-1": 1182, "symmetry": "Ag", "relative_intensity": null, "raman_active": true, "kinetic_energy": "O 76%, P 24%", "motion": "stretches P–O"}, {"frequency_cm-1": 1185, "symmetry": "Au (∥ b)", "relative_intensity": 0, "raman_active": false, "kinetic_energy": "O 77%, P 23%", "motion": "stretches P–O"}, {"frequency_cm-1": 1188, "symmetry": "Bu (⊥ b)", "relative_intensity": 17, "raman_active": false, "kinetic_energy": "O 76%, P 24%", "motion": "stretches P–O"}, {"frequency_cm-1": 1188, "symmetry": "Bg", "relative_intensity": null, "raman_active": true, "kinetic_energy": "O 76%, P 24%", "motion": "stretches P–O"}, {"frequency_cm-1": 1288, "symmetry": "Au (∥ b)", "relative_intensity": 6, "raman_active": false, "kinetic_energy": "O 60%, P 40%", "motion": "stretches P–O"}, {"frequency_cm-1": 1295, "symmetry": "Bu (⊥ b)", "relative_intensity": 39, "raman_active": false, "kinetic_energy": "O 60%, P 40%", "motion": "stretches P–O"}, {"frequency_cm-1": 1296, "symmetry": "Ag", "relative_intensity": null, "raman_active": true, "kinetic_energy": "O 60%, P 40%", "motion": "stretches P–O"}, {"frequency_cm-1": 1297, "symmetry": "Bg", "relative_intensity": null, "raman_active": true, "kinetic_energy": "O 60%, P 40%", "motion": "stretches P–O"}, {"frequency_cm-1": 1310, "symmetry": "Bu (⊥ b)", "relative_intensity": 14, "raman_active": false, "kinetic_energy": "O 61%, P 39%", "motion": "stretches P–O"}, {"frequency_cm-1": 1311, "symmetry": "Au (∥ b)", "relative_intensity": 0, "raman_active": false, "kinetic_energy": "O 61%, P 39%", "motion": "stretches P–O"}, {"frequency_cm-1": 1315, "symmetry": "Ag", "relative_intensity": null, "raman_active": true, "kinetic_energy": "O 59%, P 41%", "motion": "stretches P–O"}, {"frequency_cm-1": 1316, "symmetry": "Bg", "relative_intensity": null, "raman_active": true, "kinetic_energy": "O 59%, P 41%", "motion": "stretches P–O"}, {"frequency_cm-1": 1323, "symmetry": "Au (∥ b)", "relative_intensity": 0, "raman_active": false, "kinetic_energy": "O 54%, P 46%", "motion": "stretches P–O"}, {"frequency_cm-1": 1324, "symmetry": "Bu (⊥ b)", "relative_intensity": 1, "raman_active": false, "kinetic_energy": "O 54%, P 46%", "motion": "stretches P–O"}, {"frequency_cm-1": 1327, "symmetry": "Ag", "relative_intensity": null, "raman_active": true, "kinetic_energy": "O 56%, P 44%", "motion": "stretches P–O"}, {"frequency_cm-1": 1327, "symmetry": "Bg", "relative_intensity": null, "raman_active": true, "kinetic_energy": "O 56%, P 44%", "motion": "stretches P–O"}, {"frequency_cm-1": 1337, "symmetry": "Au (∥ b)", "relative_intensity": 0, "raman_active": false, "kinetic_energy": "O 54%, P 46%", "motion": "stretches P–O"}, {"frequency_cm-1": 1339, "symmetry": "Bu (⊥ b)", "relative_intensity": 71, "raman_active": false, "kinetic_energy": "O 54%, P 46%", "motion": "stretches P–O"}, {"frequency_cm-1": 1340, "symmetry": "Ag", "relative_intensity": null, "raman_active": true, "kinetic_energy": "O 55%, P 45%", "motion": "stretches P–O"}, {"frequency_cm-1": 1340, "symmetry": "Bg", "relative_intensity": null, "raman_active": true, "kinetic_energy": "O 55%, P 45%", "motion": "stretches P–O"}]}, "structure": {"cell": {"a": 5.497, "b": 22.481, "c": 7.554, "beta": 109.76}, "sites": [["Mn", "4e", 0.003, 0.1133, 0.3707], ["P", "4e", 0.312, 0.0721, 0.8178], ["P", "4e", 0.3346, 0.679, 0.5546], ["P", "4e", 0.4003, 0.6962, 0.9634], ["P", "4e", 0.4033, 0.0335, 0.2057], ["O", "4e", 0.0857, 0.0745, 0.6475], ["O", "4e", 0.1047, 0.656, 0.4088], ["O", "4e", 0.1927, 0.6835, 0.0402], ["O", "4e", 0.2253, 0.0427, 0.3106], ["O", "4e", 0.2384, 0.0458, 0.9841], ["O", "4e", 0.2717, 0.6956, 0.7348], ["O", "4e", 0.3432, 0.5629, 0.2504], ["O", "4e", 0.3545, 0.1633, 0.4829], ["O", "4e", 0.4236, 0.1362, 0.8844], ["O", "4e", 0.4439, 0.5383, 0.6943], ["O", "4e", 0.4706, 0.7335, 0.4979]], "relaxed_in": "r²SCAN+U (U = 1.7 eV on Mn)", "starting_structure": "a calculated one from the Materials Project"}, "ground_state": {"method": "r²SCAN+U", "program": "dft", "energy_above_hull_meV_per_atom": 0, "magnetic_order": "ferromagnetic", "kind_of_order_is_decided_in_this_method": false}, "notes_on_the_results": {"notes": ["The Born charges, as means over directions and each element's atoms, are 2.61 for Mn, 3.59 for P and −1.54 for O. A line's dipole needn't follow from the mean Born charges, since their principal values run from 2.95 to 4.32 for P and from −3.51 to −0.82 for O.", "The remaining notes are on the crystal's structure and ground state.", "The magnetic order is undecided, since the lowest states are too close to rank with confidence.", "The gap depends on the order: in r²SCAN+U and on the same k-points, another state, with opposed spins and no net moment, has a gap that is 0.10 eV wider."]}, "run_times": {"this_property": ["r²SCAN+U finite-difference Γ-point phonons with their ground state (64 atoms, 12 k-points, spin-polarised): 1.7 h on 16 vCPUs (AMD EPYC).", "r²SCAN+U single point with Berry-phase polarisation, 97 runs (64 atoms, 30 k-points, spin-polarised): 7.9 to 13 min each on 16 vCPUs (AMD EPYC), summing to 17 h.", "HSE06 single point (64 atoms, 6 k-points, spin-polarised): 1.9 min on 16 vCPUs (AMD EPYC).", "HSE06 DFPT permittivity and Born charges with their ground state (64 atoms, 6 k-points, spin-polarised): 37 min on 32 vCPUs (AMD EPYC).", "Together these used 322 vCPU-hours."]}}